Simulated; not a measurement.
{"formula": "Cs2NaAl3F12", "space_group": "R-3m", "property": "band gap under pressure", "method": {"name": "r²SCAN, from cells of slightly less and more volume with the shape and atoms relaxed, at 0 K", "program": "dft", "known_error": "In our tests of r²SCAN on nine mostly stiff crystals without moments, the gap's dE/d ln V was on average 1.0 eV from the measured one and its dE/dP 7 meV per GPa, though a soft crystal's error per GPa can be many times that."}, "notes": ["The remaining notes are on the crystal's structure and ground state.", "The gap of a halide in r²SCAN is typically 25 to 35% too narrow, by our tests."], "values": {"gap_slope_with_pressure_meV_per_GPa": 117, "gap_slope_with_log_volume_eV": -6.1, "least_direct_gap_slope_with_log_volume_eV": -6.37, "hydrostatic_bulk_modulus_GPa": 52.2}, "structure": {"cell": {"a": 7.026, "c": 18.229}, "sites": [["Cs", "6c", 0, 0, 0.3785], ["Na", "3a", 0, 0, 0], ["Al", "9d", 0.5, 0, 0.5], ["F", "18h", 0.1251, 0.8749, 0.173], ["F", "18h", 0.1545, 0.8455, 0.9295]], "relaxed_in": "r²SCAN", "starting_structure": "a measured one from the Crystallography Open Database"}, "ground_state": {"method": "r²SCAN", "program": "dft", "energy_above_hull_meV_per_atom": 0, "band_gap_eV": 8.15, "magnetic_order": "none"}, "notes_on_the_results": {"notes": ["With 2% less and more volume (steps of 0.02 in ln V), and the shape and atoms relaxed, the pressure changes by +1.09 and −1.00 GPa, which is a bulk modulus of 52.2 GPa. Each 1% of volume changes a by 0.22% and c by 0.56%.", "The r²SCAN gap changes by +122 meV when squeezed and by −122 meV when stretched, so dE/d ln V is −6.10 eV and dE/dP is 116.9 meV per GPa.", "The least direct gap changes by +128 meV when squeezed and by −127 meV when stretched, so its dE/d ln V is −6.37 eV and its dE/dP is 122.0 meV per GPa."]}, "run_times": {"this_property": ["r²SCAN relaxation in a fixed cell, 5 runs (18 atoms, 162 k-points): from 7 s (1 step) to 15 s (4 steps) on 16 vCPUs (AMD EPYC), summing to 51 s.", "r²SCAN single point with band energies, 3 runs (18 atoms, 50 k-points): from 7 s (bands at 15 k-points) to 16 s (bands at 28 k-points) on 4 vCPUs (AMD EPYC), summing to 37 s.", "Together these used 16 vCPU-minutes."]}}